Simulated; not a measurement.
{"formula": "K2MgMnCl6", "space_group": "R-3m", "property": "Bader charges", "method": {"name": "r²SCAN+U+rVV10 (U = 1.7 eV on Mn), with Bader's analysis of the density", "program": "our DFT code", "known_error": "In our tests on over 100 crystals, our DFT code's and VASP's mean charges of an element differed by 0.01 e in the median, and by about 0.3 e at most, in perchlorates, where our DFT code's match a calculation with all the electrons."}, "notes": ["Sites are numbered by element in the order of the structure's list, and are given only where an element's atoms differ by 0.05 e or more.", "A Bader charge is not an oxidation state: in a salt it's usually smaller, and in an alloy it also counts how the atoms share the space.", "Our own script averages the atoms' charges, and gives any maximum of the density on a bond between two like atoms of a non-metal or metalloid to those atoms.", "The remaining notes are on the crystal's structure and ground state.", "In our tests on five chlorides and bromides, the gap in r²SCAN with a U was up to 1.5 eV too narrow.", "r²SCAN+U+rVV10 can choose the wrong magnetic order, or give one to a crystal that really has none."], "structure": {"cell": {"a": 6.981, "c": 35.516}, "sites": [["K", "6c", 0, 0, 0.1239], ["K", "6c", 0, 0, 0.2908], ["Mg", "6c", 0, 0, 0.4136], ["Mn", "3a", 0, 0, 0], ["Mn", "3b", 0, 0, 0.5], ["Cl", "18h", 0.1642, 0.8358, 0.4565], ["Cl", "18h", 0.1672, 0.8328, 0.041]], "relaxed_in": "r²SCAN+U+rVV10 (U = 1.7 eV on Mn)", "starting_structure": "a calculated one from the Alexandria database"}, "values": {"mean_charges_e": {"K": 0.9, "Mg": 1.74, "Mn": 1.45, "Cl": -0.83}, "charges_of_unlike_sites_e": {"Mn1": 1.48, "Mn2": 1.43}, "mean_basin_volumes_Å3": {"K": 22.9, "Mg": 5.3, "Mn": 10.7, "Cl": 31.3}}, "ground_state": {"method": "r²SCAN+U+rVV10", "program": "our DFT code", "energy_above_hull_meV_per_atom": 34, "magnetic_order": "antiferromagnetic"}, "run_times": {"this_property": ["Our DFT code, r²SCAN+U+rVV10 single point with Bader charges (40 atoms, 54 k-points, spin-polarised): 85 s on 16 vCPUs (Intel Xeon)."]}}